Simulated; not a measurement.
{"title": "Co-reactant's ligand exchange, on hydroxylated β-Ga₂O₃(010), with 5.8 terminal OH and 5.8 bridging OH per nm²: first Ga(NMe₂)₃ monomer binds at O–H and loses NMe₂ as HNMe₂; and in this step H₂O replaces the grafted group's NMe₂ with OH, releasing HNMe₂", "sort": "co-reactant's ligand exchange", "process": "Steps of this sort occur in a co-reactant's half-cycle of atomic layer deposition. These molecules and this surface are one of many combinations that were calculated for comparison, and need not be a working process.", "equation": "O–Ga(NMe₂)₂* + H₂O → O–Ga(NMe₂)(OH)* + HNMe₂", "notation": "A star marks what is bound to the surface. The atoms before a grafted atom count the surface's hydrogens that its ligands have taken, and it may be bonded to more. NMe₂ is dimethylamido.", "surface": "hydroxylated β-Ga₂O₃(010), with 5.8 terminal OH and 5.8 bridging OH per nm², carrying the product of O–H* + Ga(NMe₂)₃ → O–Ga(NMe₂)₂* + HNMe₂. Its Ga atom is bonded to one O and one OH of the face's own", "molecules": ["Ga(NMe₂)₃, tris(dimethylamido)gallium", "H₂O, water", "HNMe₂, dimethylamine"], "series": [{"series": "on several surfaces: first Ga(NMe₂)₃ monomer binds at X–H and loses NMe₂ as HNMe₂; and in this step H₂O replaces the grafted group's NMe₂ with OH, releasing HNMe₂", "what_changes": "the surface", "here": "hydroxylated β-Ga₂O₃(010), with 5.8 terminal OH and 5.8 bridging OH per nm²"}, {"series": "on hydroxylated β-Ga₂O₃(010), with 5.8 terminal OH and 5.8 bridging OH per nm²: first GaL₃ binds at O–H and loses L as HL; and in this step H₂O replaces the grafted group's L with OH, releasing HL", "what_changes": "the ligand L", "here": "NMe₂"}], "method": {"slab": "The slab was cut from the bulk crystal, with 6 planes, of which the lowest 2 are held. Water was split on it, at places that were sought with the learned potential PET-MAD and ranked in r²SCAN+rVV10. Its back has the same ending, which is held too. The cell has r²SCAN+rVV10's own lattice constants. For this record DFT relaxed all but the 64 held atoms of the slab's 186 (Ga₄₉C₄H₄₃N₂O₈₈), in a periodic cell of 11.59 by 12.21 Å at 104° (1.37 nm²) that is 27.5 Å high.", "dft": "Plane-wave PAW DFT in our DFT code, with a cutoff of 540 eV (around which the plane waves fade out), the Γ point alone, Gaussian smearing of 0.01 eV and a dipole correction. Each gas is one molecule in a box, at the same cutoff. Structures were converged on r²SCAN+rVV10's own forces, to 0.03 eV/Å unless a doubt says otherwise, by our optimiser, in which a learned potential only chooses the next point. Each energy is then a single point with a search for lower electronic states, magnetic ones included. The values in HSE06-D3(BJ), rev-vdW-DF2, RPBE and ωB97M-V are such single points on r²SCAN+rVV10's structures, and not those methods' own minima or saddles. RPBE has no dispersion term, so can put a state that dispersion binds, as it does a large adsorbed molecule, far too high.", "search": "Paths were searched with the potential PET-MAD (PET-MAD-S 1.6, learned from r²SCAN without spin), with D3(BJ) added. From 8 choices of reacting atoms it relaxed 276 poses with the bonds half made, tried to climb from 35 of them to saddles, and drove the bonds from 20 other starts, and found 35 paths, repeats included. The choices were of these sorts: at the grafted Ga, with the molecule's hydrogen going straight to the NMe₂; at the grafted Ga, with the molecule's proton passed on by an OH bonded to one Ga; at the grafted Ga, with the molecule's proton passed on by an OH bonded to two Ga. A second learned potential made 157 further searches for saddles and relaxed 200 poses of the adsorbed gas. 7 of the lowest paths were then tried in DFT. The record gives one that runs downhill from the gas if there is one, and otherwise the lowest, preferring those without side reactions. Each saddle has a negative curvature in DFT, and was followed down on both sides. A lower path, or another reaction altogether, may exist. Any barrier between the gas and the path's start wasn't searched for in DFT.", "zero_point_terms": "They are harmonic, from the vibrations of 18 atoms at and around the reacting bonds, with all the others held. Each is for r²SCAN+rVV10's own states, and needn't suit a method whose value is between others.", "warnings": "The optimiser's points go through the program's interface for dynamics, which can warn of a trajectory's energy whenever the search jumps to an unrelated structure. A real change of electronic state at a given structure shows against its single point, and is then listed as a doubt."}, "known_errors": ["This sort of step missed our check against measurements. Against 4 measured apparent activation energies, of silanes with silica's OH and of water with Al–CH₃, with zero-point terms added, r²SCAN+rVV10 was off by 0.27 eV on average (31% of their mean size), and too low in 2. On the same structures the error was 0.26 eV (30%) in HSE06-D3(BJ), 0.28 eV (33%) in rev-vdW-DF2, 0.48 eV (56%) in RPBE. Of 5 differences over 0.3 eV between those cases, r²SCAN+rVV10 had the right sign in 3, and was off by 0.45 eV (55%) on average. One reference was measured in supercritical CO₂, and one is our slope through two measured rates. No barrier of a metal precursor, or on a nitride, was checked. As a rough test of energies, one molecule's ligand exchanges in r²SCAN+rVV10 released this share of a whole cycle's measured heat, which includes the film's condensation: 72% for Al₂O₃.", "In 97 random steps of this kind, searched with one potential, a second search with twice the tries found a path more than 0.1 eV lower, or one with no barrier, in 16, where barriers averaged 0.9 eV. Three slower ones hadn't ended, and neither search can find a mechanism that wasn't among its routes.", "On our structures, mostly of non-metals, VASP's single points repeated 133 of r²SCAN+rVV10's barriers to 0.008 eV on average (1% of their mean size), and 159 reaction energies to 0.012 eV (1%). A finer k-mesh moved such values by under 0.01 eV on average (under 1%), and by 0.17 eV at most.", "Energies are electronic ones, extrapolated to no smearing, with no zero-point, thermal or entropy terms and no spin–orbit coupling. They hold for this slab and coverage, and the slab's size wasn't varied for this case."], "doubts": ["Some of these results are doubtful; see the notes after them."], "reacting_bonds": {"site_and_mechanism": "at the grafted Ga, with the molecule's proton passed on by an OH bonded to two Ga", "bonds_to_form": ["Ga168–O187", "H188–O155", "H161–N170"], "bonds_to_break": ["O187–H188", "O155–H161"], "bonds_free_to_break_or_stay": ["Ga168–N170"]}, "outcome": "One saddle was found on the path. The path's largest rise is from the adsorbed complex to the products apart.", "values": [{"quantity": "barrier, for a later part of the step", "definition": "The energy of the saddle less that of the adsorbed complex. The path itself starts 0.55 eV above the latter, and no barrier between those two was calculated.", "eV": {"r²SCAN+rVV10": 0.62, "HSE06-D3(BJ)": 0.65, "rev-vdW-DF2": 0.59, "RPBE": 0.59, "ωB97M-V": 0.7}, "agreement": "The slab's 4 methods with dispersion span 0.11 eV, or 18% of r²SCAN+rVV10's value.", "zero_point_term_to_add_eV": {"r²SCAN+rVV10": -0.07}}, {"quantity": "saddle's energy from the gas, for a later part of the step", "definition": "The energy of the saddle less that of the reactants apart. It's negative where the saddle lies below the gas's level.", "eV": {"r²SCAN+rVV10": -0.38, "HSE06-D3(BJ)": -0.19, "rev-vdW-DF2": -0.21, "RPBE": 0.41, "ωB97M-V": -0.19}, "agreement": "The slab's 4 methods with dispersion agree on the sign, and span 0.19 eV, or 50% of r²SCAN+rVV10's value. RPBE, without dispersion, has the opposite sign to r²SCAN+rVV10.", "zero_point_term_to_add_eV": {"r²SCAN+rVV10": 0.06}}, {"quantity": "reverse barrier, for a part of the step", "definition": "The energy of the saddle less that of the path's end.", "eV": {"r²SCAN+rVV10": 0.52, "HSE06-D3(BJ)": 0.55, "rev-vdW-DF2": 0.5, "RPBE": 0.53, "ωB97M-V": 0.63}, "agreement": "The slab's 4 methods with dispersion span 0.13 eV, or 25% of r²SCAN+rVV10's value.", "zero_point_term_to_add_eV": {"r²SCAN+rVV10": -0.12}}, {"quantity": "largest rise, with further reactions", "definition": "Each method's own largest rise from one state to a later one, between the reactants and the products, among the states that it calculated. In r²SCAN+rVV10 it's from the adsorbed complex to the products apart. It isn't that of the equation as written, since other bonds have changed too (in the surface after the step, Ga127–N179 parted).", "eV": {"r²SCAN+rVV10": 0.97, "HSE06-D3(BJ)": 0.81, "rev-vdW-DF2": 0.83, "RPBE": 0.59, "ωB97M-V": 0.83}, "agreement": "The slab's 4 methods with dispersion span 0.16 eV, or 16% of r²SCAN+rVV10's value.", "zero_point_term_to_add_eV": {"r²SCAN+rVV10": -0.03}}, {"quantity": "adsorption energy", "definition": "The energy of the adsorbed complex less that of the reactants apart. It's negative where the gas binds, before it reacts. Only places near the reacting sites were searched.", "eV": {"r²SCAN+rVV10": -1.0, "HSE06-D3(BJ)": -0.84, "rev-vdW-DF2": -0.8, "RPBE": -0.18, "ωB97M-V": -0.89}, "agreement": "The slab's 4 methods with dispersion agree on the sign, and span 0.20 eV, or 20% of r²SCAN+rVV10's value. RPBE, without dispersion, has the same sign as r²SCAN+rVV10.", "zero_point_term_to_add_eV": {"r²SCAN+rVV10": 0.12}}, {"quantity": "reaction energy, with further reactions", "definition": "The energy of the products apart less that of the reactants apart. It's negative where the step releases energy. The surface after was relaxed from this path's end, and may not be in its lowest form. It isn't that of the equation as written, since other bonds have changed too (in the surface after the step, Ga127–N179 parted).", "eV": {"r²SCAN+rVV10": -0.02, "HSE06-D3(BJ)": -0.03, "rev-vdW-DF2": 0.03, "RPBE": -0.74, "ωB97M-V": -0.06}, "agreement": "The slab's 4 methods with dispersion lie on both sides of zero, and span 0.09 eV.", "zero_point_term_to_add_eV": {"r²SCAN+rVV10": 0.09}}, {"quantity": "reaction energy to the lowest product found", "definition": "The same equation's energy, to the lowest product of a separate search over sites and conformers, which a learned potential proposed and DFT relaxed. No path to that product was calculated. This case's series take this value. Its route or site, before it relaxed: at the grafted Ga, with the molecule's hydrogen going straight to the NMe₂. In it Ga127 is bonded to O154, O129, O107, O135, O112 and O187; Ga168 is bonded to O138, O187, N170 and O155; O187 is bonded to H189, Ga168 and Ga127.", "eV": {"r²SCAN+rVV10": -0.58, "HSE06-D3(BJ)": -0.57, "rev-vdW-DF2": -0.52, "RPBE": -1.28, "ωB97M-V": -0.59}, "agreement": "The slab's 4 methods with dispersion agree on the sign, and span 0.07 eV, or 12% of r²SCAN+rVV10's value. RPBE, without dispersion, has the same sign as r²SCAN+rVV10."}, {"quantity": "reaction energy before anything leaves", "definition": "The energy of the path's end less that of the reactants apart.", "eV": {"r²SCAN+rVV10": -0.9, "HSE06-D3(BJ)": -0.75, "rev-vdW-DF2": -0.71, "RPBE": -0.12, "ωB97M-V": -0.82}, "agreement": "The slab's 4 methods with dispersion agree on the sign, and span 0.19 eV, or 21% of r²SCAN+rVV10's value. RPBE, without dispersion, has the same sign as r²SCAN+rVV10.", "zero_point_term_to_add_eV": {"r²SCAN+rVV10": 0.18}}, {"quantity": "desorption energy of what leaves, with further reactions", "definition": "The energy of the products apart less that of the path's end. It includes the surface's relaxation afterwards, and no barrier to it was searched for. It isn't that of the equation as written, since other bonds have changed too (in the surface after the step, Ga127–N179 parted).", "eV": {"r²SCAN+rVV10": 0.87, "HSE06-D3(BJ)": 0.71, "rev-vdW-DF2": 0.73, "RPBE": -0.62, "ωB97M-V": 0.76}, "agreement": "The slab's 4 methods with dispersion agree on the sign, and span 0.16 eV, or 18% of r²SCAN+rVV10's value. RPBE, without dispersion, has the opposite sign to r²SCAN+rVV10.", "zero_point_term_to_add_eV": {"r²SCAN+rVV10": -0.09}}], "notes": ["No rate is given, since the barrier or the vibrations that were calculated don't support one."], "states": {"about": "All of these are r²SCAN+rVV10's, unless a key names another method. An atom's number is its place in the cell, and a bonded neighbour is any atom within about 1.3 times the sum of the covalent radii, which at a saddle can be a mere contact. Energies count from the surface before the step, with any arriving gas far away. An imaginary wavenumber is from DFT's curvature along a direction that the optimiser's model gave, so its size is a lower limit. Stiff vibrations are the harmonic ones above 1300 cm⁻¹, of the atoms around the reacting bonds alone. A slab's gap and edges are those of the whole thin slab at its k-points, surface states and underside included, so they aren't the material's own. Where a molecule has no bound empty level, its LUMO is a state of its box. The dipole is the whole cell's, and is positive where its positive end is on top.", "in_order": [{"state": "the surface before the step", "is": "a minimum", "lengths_Å": {"H161–N170": 3.59, "O155–H161": 0.97, "Ga168–N170": 1.89}, "bonded_neighbours_Å": {"O155": "H161 0.97, Ga168 1.93, Ga128 2.00", "H161": "O155 0.97", "Ga168": "O138 1.85, O155 1.93, N170 1.89, N179 1.94", "N170": "C169 1.45, C171 1.46, Ga168 1.89"}, "bader_charges_e": {"O155": -1.26, "H161": 0.6, "Ga168": 1.82, "N170": -1.24}, "gap_eV": {"r²SCAN+rVV10": 2.4, "HSE06-D3(BJ)": 3.43}, "band_edges_from_the_vacuum_eV": {"r²SCAN+rVV10": {"highest_filled": -5.37, "lowest_empty": -2.97}, "HSE06-D3(BJ)": {"highest_filled": -6.03, "lowest_empty": -2.6}}, "dipole_e_Å": 0.34}, {"state": "the arriving gas", "is": "a molecule of H₂O", "lengths_Å": {"O187–H188": 0.96}, "stiff_vibrations_per_cm": [1642, 3811, 3913], "bonded_neighbours_Å": {"O187": "H188 0.96, H189 0.96", "H188": "O187 0.96"}, "bader_charges_e": {"O187": -1.13, "H188": 0.57}, "homo_lumo_gap_eV": {"r²SCAN+rVV10": 7.22, "HSE06-D3(BJ)": 7.97}}, {"state": "the adsorbed complex", "is": "a minimum off the path, the lowest that was found with the gas whole, which may lie at another site", "energy_eV": -1.0, "lengths_Å": {"O187–H188": 0.97, "O187–Ga128": 2.09, "H189–Ga128": 2.54}, "bonded_neighbours_Å": {"Ga128": "O130 1.90, O108 1.91, O136 1.92, O155 2.01, O187 2.09, O111 2.10", "O187": "H189 0.97, H188 0.97, Ga128 2.09", "H188": "O187 0.97", "H189": "O187 0.97"}, "bader_charges_e": {"Ga128": 2.05, "O187": -1.19, "H188": 0.63, "H189": 0.61, "sum over the atoms from the gas": 0.06}, "gap_eV": {"r²SCAN+rVV10": 2.37, "HSE06-D3(BJ)": 3.4}, "dipole_e_Å": 0.28, "other_bonds_since_the_reactants": "Ga128–O187 formed"}, {"state": "the path's start", "is": "a minimum", "energy_eV": -0.45, "lengths_Å": {"Ga168–O187": 1.86, "H188–O155": 0.97, "H161–N170": 2.13, "O187–H188": 2.75, "O155–H161": 0.99, "Ga168–N170": 1.89}, "other_bonds_since_the_reactants": "Ga128–O187 formed, and O155–Ga168 parted"}, {"state": "the saddle", "is": "a saddle", "energy_eV": -0.38, "lengths_Å": {"Ga168–O187": 1.84, "H188–O155": 0.96, "H161–N170": 1.41, "O187–H188": 2.84, "O155–H161": 1.17, "Ga168–N170": 1.96}, "angles_deg": {"H188–O187–Ga168": 112, "N170–Ga168–O187": 88, "O187–H188–O155": 68, "H161–O155–H188": 106, "O155–H161–N170": 172, "Ga168–N170–H161": 100}, "imaginary_wavenumber_per_cm": 521, "bonded_neighbours_Å": {"O155": "H188 0.96, H161 1.17, Ga128 2.01", "H161": "O155 1.17", "Ga168": "O187 1.84, O138 1.87, N179 1.94, N170 1.96", "N170": "C171 1.47, C169 1.48, Ga168 1.96", "O187": "H189 0.99, Ga168 1.84, Ga128 1.99", "H188": "O155 0.96"}, "bader_charges_e": {"O155": -1.2, "H161": 0.57, "Ga168": 1.81, "N170": -1.18, "O187": -1.34, "H188": 0.57}, "gap_eV": {"r²SCAN+rVV10": 2.98, "HSE06-D3(BJ)": 4.0}, "dipole_e_Å": 0.48, "other_bonds_since_the_reactants": "Ga128–O187 formed, and O155–Ga168 parted"}, {"state": "the path's end", "is": "a minimum", "energy_eV": -0.9, "lengths_Å": {"Ga168–O187": 1.84, "H188–O155": 0.96, "H161–N170": 1.05, "O187–H188": 2.99, "O155–H161": 3.86, "Ga168–N170": 2.01}, "bonded_neighbours_Å": {"O155": "H188 0.96, Ga128 1.85", "H161": "N170 1.05", "Ga168": "O187 1.84, O138 1.84, N179 1.91, N170 2.01", "N170": "H161 1.05, C171 1.48, C169 1.48, Ga168 2.01", "O187": "H189 0.99, Ga168 1.84, Ga128 2.10", "H188": "O155 0.96"}, "bader_charges_e": {"O155": -1.22, "H161": 0.5, "Ga168": 1.82, "N170": -1.18, "O187": -1.31, "H188": 0.53}, "gap_eV": {"r²SCAN+rVV10": 3.06, "HSE06-D3(BJ)": 4.27}, "dipole_e_Å": 0.74, "other_bonds_since_the_reactants": "Ga128–O187 formed, and O155–Ga168 parted"}, {"state": "the surface after the step", "is": "a minimum", "lengths_Å": {"Ga168–O187": 1.88, "H188–O155": 0.96, "O187–H188": 2.7}, "stiff_vibrations_per_cm": [3473, 3823], "bonded_neighbours_Å": {"O155": "H188 0.96, Ga128 1.91", "Ga168": "N179 1.81, O138 1.84, O187 1.88, O153 1.94", "O187": "H189 0.98, Ga168 1.88, Ga128 2.00", "H188": "O155 0.96"}, "bader_charges_e": {"O155": -1.24, "Ga168": 1.89, "O187": -1.27, "H188": 0.55}, "gap_eV": {"r²SCAN+rVV10": 1.95, "HSE06-D3(BJ)": 2.96}, "band_edges_from_the_vacuum_eV": {"r²SCAN+rVV10": {"highest_filled": -5.11, "lowest_empty": -3.16}, "HSE06-D3(BJ)": {"highest_filled": -5.76, "lowest_empty": -2.79}}, "dipole_e_Å": 0.19, "other_bonds_since_the_reactants": "Ga128–O187 and O153–Ga168 formed, and Ga127–N179 and O155–Ga168 parted"}, {"state": "the leaving gas", "is": "a molecule of C₂H₇N", "lengths_Å": {"H161–N170": 1.01}, "bonded_neighbours_Å": {"H161": "N170 1.01", "N170": "H161 1.01, C169 1.45, C171 1.45"}, "bader_charges_e": {"H161": 0.34, "N170": -1.03}, "homo_lumo_gap_eV": {"r²SCAN+rVV10": 5.15, "HSE06-D3(BJ)": 5.6}}]}, "structures": {"about": "Positions in Å of the reacting groups and the atoms that hold them, with the vacuum along +z. The slab is periodic in its plane, so two bonded atoms may be printed a cell apart. The minima and saddles are r²SCAN+rVV10's.", "the path's start": "Ga128 -0.23 7.88 15.59; O138 -3.02 5.83 15.73; O155 0.66 7.70 17.51; H161 -0.01 7.15 17.99; Ga168 -2.91 6.78 17.35; C169 -1.77 7.60 19.76; N170 -1.82 6.44 18.86; C171 -1.92 5.23 19.67; H172 -0.87 7.55 20.38; H173 -2.62 7.63 20.46; H174 -1.76 8.53 19.20; H175 -2.79 5.25 20.35; H176 -1.99 4.36 19.03; H177 -1.03 5.13 20.30; N179 -4.72 7.48 17.59; O187 -1.84 8.15 16.71; H188 0.60 8.58 17.90; H189 -2.42 8.84 16.30", "the saddle": "Ga128 -0.21 7.88 15.64; O138 -3.02 5.84 15.73; O155 0.49 7.61 17.51; H161 -0.40 7.11 18.08; Ga168 -2.89 6.81 17.33; C169 -1.73 7.86 19.64; N170 -1.56 6.69 18.77; C171 -1.35 5.51 19.62; H172 -0.82 8.01 20.23; H173 -2.56 7.73 20.35; H174 -1.90 8.76 19.05; H175 -2.18 5.38 20.33; H176 -1.26 4.62 19.01; H177 -0.44 5.65 20.21; N179 -4.69 7.44 17.65; O187 -1.92 8.20 16.62; H188 0.60 8.48 17.90; H189 -2.51 8.88 16.21", "the path's end": "Ga128 -0.12 7.87 15.74; O138 -3.04 5.81 15.72; O155 0.96 7.76 17.25; H161 -1.67 5.08 18.15; Ga168 -3.11 6.79 17.27; C169 -1.23 6.61 19.48; N170 -2.20 5.77 18.74; C171 -2.98 4.91 19.66; H172 -0.69 5.99 20.20; H173 -1.76 7.39 20.02; H174 -0.52 7.06 18.78; H175 -3.52 5.51 20.38; H176 -3.68 4.30 19.09; H177 -2.29 4.24 20.19; N179 -4.84 7.51 17.66; O187 -1.85 8.07 16.91; H188 0.99 8.64 17.64; H189 -2.37 8.81 16.49"}, "notes_on_the_results": {"doubts": ["The path's start lies 0.55 eV above the adsorbed complex. No path up to it was converged, so a higher saddle may lie there. Or a much easier way may start from that complex.", "At the path's start O187–H188 parted already. No saddle was located for that, and one may lie higher.", "By the surface after the step, Ga127–N179 parted too. The equation doesn't show that, and the energies include it.", "This path's product lies 0.6 eV above the lowest that was found in r²SCAN+rVV10, so the rise to it is this path's alone, and the step's may be far lower."]}, "run_times": ["search for the lowest product with the learned potential PET-MAD and D3(BJ), 2 runs (189 to 196 atoms): 836 to 990 s each on 16 vCPUs (AMD EPYC).", "first guesses at the step's saddles with the learned potential PET-MAD and D3(BJ), 2 runs (189 to 196 atoms): 688 to 760 s each on 16 vCPUs (Intel Xeon).", "relaxations with a learned potential, and not DFT, 3 runs (179 to 189 atoms): 47 to 72 s each on one shared H100.", "checks of the proposed structures with the learned potential PET-MAD and D3(BJ), 3 runs (189 to 196 atoms): 74 to 487 s each on 8 vCPUs (AMD EPYC).", "r²SCAN+rVV10 relaxation in our DFT code, with the learned potential PET-MAD choosing the steps, 15 runs (168 to 189 atoms): 39 to 441 s each on 16 vCPUs (AMD EPYC, Intel Xeon).", "r²SCAN+rVV10 single point in our DFT code, with a search for lower electronic states, 18 runs (168 to 189 atoms): 55 to 396 s each on 16 vCPUs (AMD EPYC, Intel Xeon, Intel Xeon 6975P-C).", "r²SCAN+rVV10 relaxation of a molecule in our DFT code, with the learned potential PET-MAD choosing the steps (28 atoms): 26 s on 16 vCPUs (AMD EPYC).", "r²SCAN+rVV10 single point of a molecule in our DFT code, with a search for lower electronic states (28 atoms): 31 s on 16 vCPUs (AMD EPYC).", "search for the step's paths with the learned potential PET-MAD and D3(BJ) (189 atoms): 10,225 s on 16 vCPUs (AMD EPYC).", "searches for saddles and their ends with a learned potential, and not DFT, 3 runs (189 atoms): 38 to 639 s each on one shared H100.", "turning groups about their bonds, with no energies: 4 s on 4 vCPUs (AMD EPYC).", "r²SCAN+rVV10 relaxation of a molecule in our DFT code, with the learned potential PET-MAD choosing the steps, 3 runs (3 to 10 atoms): 12 to 83 s each on 8 vCPUs (AMD EPYC, Intel Xeon).", "r²SCAN+rVV10 single point of a molecule in our DFT code, with a search for lower electronic states, 3 runs (3 to 10 atoms): 15 to 27 s each on 8 vCPUs (AMD EPYC, Intel Xeon).", "r²SCAN+rVV10 search for saddles and their ends in our DFT code, with the learned potential PET-MAD choosing the steps (189 atoms): 1,360 s on 16 vCPUs (AMD EPYC).", "rev-vdW-DF2 single point in our DFT code, with a search for lower electronic states, 2 runs (179 to 186 atoms): 68 to 93 s each on 16 vCPUs (AMD EPYC, Intel Xeon).", "RPBE single point in our DFT code, with a search for lower electronic states, 2 runs (179 to 186 atoms): 72 to 145 s each on 16 vCPUs (AMD EPYC, Intel Xeon).", "HSE06-D3(BJ) single point in our DFT code, with a search for lower electronic states, 2 runs (179 to 186 atoms): 19 to 22 s each on one H100.", "ωB97M-V single point in our DFT code, with a search for lower electronic states, 2 runs (179 to 186 atoms): 37 to 39 s each on one H100.", "rev-vdW-DF2 single point of a molecule in our DFT code, with a search for lower electronic states, 2 runs (3 to 10 atoms): 11 to 51 s each on 8 vCPUs (AMD EPYC, Intel Xeon).", "RPBE single point of a molecule in our DFT code, with a search for lower electronic states, 2 runs (3 to 10 atoms): 6 to 36 s each on 8 vCPUs (AMD EPYC, Intel Xeon).", "HSE06-D3(BJ) single point of a molecule in our DFT code, with a search for lower electronic states, 2 runs (3 to 10 atoms): 12 to 73 s each on 8 vCPUs (AMD EPYC, Intel Xeon).", "ωB97M-V single point of a molecule in our DFT code, with a search for lower electronic states, 2 runs (3 to 10 atoms): 34 to 183 s each on 8 vCPUs (AMD EPYC, Intel Xeon).", "rev-vdW-DF2 single points on 4 structures in our DFT code, with a search for lower electronic states (189 atoms): 252 s on 16 vCPUs (AMD EPYC).", "RPBE single points on 4 structures in our DFT code, with a search for lower electronic states (189 atoms): 194 s on 16 vCPUs (AMD EPYC).", "HSE06-D3(BJ) single points on 4 structures in our DFT code, with a search for lower electronic states (189 atoms): 85 s on one H100.", "ωB97M-V single points on 4 structures in our DFT code, with a search for lower electronic states (189 atoms): 161 s on one H100.", "r²SCAN+rVV10 force constants by finite differences in our DFT code, 5 runs (179 to 189 atoms): 1,219 to 2,617 s each on 16 vCPUs (AMD EPYC, Intel Xeon).", "r²SCAN+rVV10 force constants by finite differences in our DFT code, 2 runs (3 to 10 atoms): 35 to 498 s each on 8 vCPUs (AMD EPYC, Intel Xeon)."]}